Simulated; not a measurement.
{"formula": "Tm2Sn2O7", "space_group": "Fd-3m", "property": "Bader charges", "method": {"name": "r²SCAN, with Bader's analysis of the density", "program": "our DFT code", "known_error": "In our tests on ten compounds of lanthanides with 4f in the core, our DFT code's charge on the lanthanide was 0.03 to 0.08 e higher than VASP's, and no other element's differed by more."}, "notes": ["Sites are numbered by element in the order of the structure's list, and are given only where an element's atoms differ by 0.05 e or more.", "A Bader charge is not an oxidation state: in a salt it's usually smaller, and in an alloy it also counts how the atoms share the space.", "Our own script averages the atoms' charges, and gives any maximum of the density on a bond between two like atoms of a non-metal or metalloid to those atoms.", "The values leave out spin–orbit coupling.", "The remaining notes are on the crystal's structure and ground state.", "Tm is calculated as trivalent, with its 4f electrons held in the core, so their moment and levels are left out. Its PAW file is pslibrary's, regenerated with an added f projector that was set by agreement with VASP.", "Tm's empty 4f level may really lie below the conduction band, and narrow the gap.", "The gap in r²SCAN is usually too narrow, unless a real 4f level lies inside it.", "The ground state's values with spin–orbit coupling are our DFT code's without it, plus the changes that VASP finds in r²SCAN, since our DFT code can't add it with our PAW files that hold 4f electrons in the core."], "values": {"mean_charges_e": {"Tm": 2.26, "Sn": 2.58, "O": -1.38}, "charges_of_unlike_sites_e": {"O1": -1.45, "O2": -1.37}, "mean_basin_volumes_Å3": {"Tm": 12.4, "Sn": 9.9, "O": 13.1}}, "structure": {"origin_choice": 2, "cell": {"a": 10.298}, "sites": [["Tm", "16c", 0, 0, 0], ["Sn", "16d", 0.5, 0.5, 0.5], ["O", "8a", 0.125, 0.125, 0.125], ["O", "48f", 0.4096, 0.125, 0.125]], "relaxed_in": "r²SCAN", "starting_structure": "a calculated one from the Materials Project"}, "ground_state": {"method": "r²SCAN", "program": "our DFT code", "energy_above_hull_meV_per_atom": 0, "magnetic_order_without_4f_moments": "none"}, "run_times": {"this_property": ["Our DFT code, r²SCAN single point with Bader charges (22 atoms, 5×5×5 k-mesh): 21 s on 4 vCPUs (AMD EPYC)."]}}